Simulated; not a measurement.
{"formula": "C17H18ClNO", "space_group": "P-1", "property": "band gap", "method": {"name": "HSE06, without phonons or spin–orbit coupling, but for the values that name the coupling", "program": "dft", "known_error": "In our tests on crystals of molecules or rare-gas atoms, HSE06's gap was 2 to 4.6 eV narrower than our G₀W₀'s and 3.8 narrower than one measured band gap, though 0.3 above one edge of absorption."}, "notes": ["HSE06's band edges were sought on its k-mesh, at points where the ground state's bands lie at or near their edges, and where its own levels pointed to a narrower gap. So a place that symmetry doesn't fix is usually taken from those bands, and is only rough.", "Coordinates of k are in the reciprocal axes of the conventional cell."], "values": {"band_gap_eV": 4.17, "gap_type": "indirect", "valence_top_at": "zone-boundary point k = (0.5, 0.5, 0.5)", "conduction_bottom_at": "near k = (−0.2, 0.08, 0.13)", "least_direct_gap_eV": 4.21, "least_direct_gap_at": "near k = (0.13, 0, −0.37)", "band_gap_with_spin_orbit_eV": 4.17}, "structure": {"cell": {"a": 8.159, "b": 8.998, "c": 10.036, "alpha": 83.77, "beta": 89.72, "gamma": 75.25}, "sites": [["C", "2i", 0.0176, 0.2508, 0.0333], ["C", "2i", 0.0112, 0.0782, 0.2355], ["C", "2i", 0.0845, 0.1139, 0.1152], ["C", "2i", 0.1344, 0.8189, 0.7262], ["C", "2i", 0.1284, 0.6474, 0.9278], ["C", "2i", 0.1739, 0.2255, 0.4892], ["C", "2i", 0.2045, 0.6833, 0.8086], ["C", "2i", 0.2391, 0.4278, 0.6188], ["C", "2i", 0.2992, 0.2582, 0.5874], ["C", "2i", 0.3094, 0.1488, 0.7166], ["C", "2i", 0.3617, 0.5229, 0.2377], ["C", "2i", 0.377, 0.4702, 0.6894], ["C", "2i", 0.3901, 0.7206, 0.4018], ["C", "2i", 0.4508, 0.598, 0.3193], ["C", "2i", 0.4614, 0.2977, 0.0903], ["C", "2i", 0.4746, 0.2319, 0.5231], ["C", "2i", 0.48, 0.412, 0.1813], ["H", "2i", 0.0467, 0.2452, 0.5302], ["H", "2i", 0.0772, 0.276, 0.9398], ["H", "2i", 0.0681, -0.028, 0.2984], ["H", "2i", 0.1242, 0.4435, 0.6785], ["H", "2i", 0.1918, 0.8426, 0.6312], ["H", "2i", 0.167, 0.2991, 0.3941], ["H", "2i", 0.183, 0.1563, 0.7563], ["H", "2i", 0.2127, 0.1051, 0.4675], ["H", "2i", 0.1852, 0.5413, 0.9906], ["H", "2i", 0.2038, 0.5047, 0.525], ["H", "2i", 0.226, 0.548, 0.224], ["H", "2i", 0.3278, 0.3011, 0.0788], ["H", "2i", 0.3622, 0.029, 0.6969], ["H", "2i", 0.3891, 0.1737, 0.7939], ["H", "2i", 0.4605, 0.2984, 0.4235], ["H", "2i", 0.4725, 0.8201, 0.8696], ["H", "2i", 0.4765, 0.8897, 0.4926], ["H", "2i", 0.512, 0.3203, -0.009], ["O", "2i", 0.2384, 0.7812, 0.416], ["N", "2i", 0.3599, 0.5822, 0.7732], ["Cl", "2i", 0.2643, 0.9836, 0.0659]], "relaxed_in": "r²SCAN+rVV10", "starting_structure": "a measured one from the Crystallography Open Database"}, "ground_state": {"method": "r²SCAN+rVV10", "program": "dft", "energy_above_hull_meV_per_atom": 179, "band_gap_eV": 3.35, "magnetic_order": "none"}, "notes_on_the_results": {"notes": ["Spin–orbit coupling doesn't change the gap in r²SCAN on this structure, and so is taken not to change HSE06's.", "The remaining notes are on the crystal's structure and ground state.", "Its volume ends 7% smaller and its cell's c ends 7% shorter than in the measured structure from which it began. The calculation leaves out thermal and zero-point expansion."]}, "run_times": {"this_property": ["HSE06 single point with band energies (76 atoms, 8 k-points, bands at 7 k-points): 82 s on 32 vCPUs (Intel Xeon).", "r²SCAN single point, 2 runs (76 atoms): 16 s (18 k-points) and 20 s (64 k-points) on 16 vCPUs.", "r²SCAN single point with band energies, 2 runs (76 atoms, 18 k-points): 18 s (bands at 67 k-points) and 23 s (bands at 69 k-points) on 16 vCPUs (AMD EPYC).", "r²SCAN+SOC single point with band energies (76 atoms, 18 k-points, with a search for the band edges over many further k-points): 38 s on 16 vCPUs (AMD EPYC).", "Together these used 74 vCPU-minutes.", "Of these, the runs added for a study of the band edges with spin–orbit coupling (methods run: r²SCAN, r²SCAN+SOC) used 31 vCPU-minutes.", "A calculation may also rest on runs that weren't added for it."]}}